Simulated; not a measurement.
{"formula": "Ti3Ni12Zn", "space_group": "P4/mmm", "property": "Bader charges", "method": {"name": "r²SCAN, with Bader's analysis of the density", "program": "our DFT code", "known_error": "In our tests on over 100 crystals, our DFT code's and VASP's mean charges of an element differed by 0.01 e in the median, and by about 0.3 e at most, in perchlorates, where our DFT code's match a calculation with all the electrons."}, "notes": ["Sites are numbered by element in the order of the structure's list, and are given only where an element's atoms differ by 0.05 e or more.", "A Bader charge is not an oxidation state: in a salt it's usually smaller, and in an alloy it also counts how the atoms share the space.", "Our own script averages the atoms' charges, and gives any maximum of the density on a bond between two like atoms of a non-metal or metalloid to those atoms.", "Electrons between the atoms, as in an electride, count as an atom's unless the density has a maximum there.", "The remaining notes are on the crystal's structure and ground state.", "r²SCAN can give a metal moments that are too large, or that the real one lacks, and can choose the wrong order."], "caution": "The crystal's structure or ground state is in some doubt; see the notes after the results.", "structure": {"cell": {"a": 3.567, "c": 14.185}, "sites": [["Ti", "1a", 0, 0, 0], ["Ti", "2g", 0, 0, 0.2544], ["Ni", "1c", 0.5, 0.5, 0], ["Ni", "1d", 0.5, 0.5, 0.5], ["Ni", "2h", 0.5, 0.5, 0.2506], ["Ni", "4i", 0, 0.5, 0.1254], ["Ni", "4i", 0, 0.5, 0.3769], ["Zn", "1b", 0, 0, 0.5]], "relaxed_in": "r²SCAN", "starting_structure": "a calculated one from the Alexandria database"}, "values": {"mean_charges_e": {"Ti": 1.45, "Ni": -0.39, "Zn": 0.31}, "charges_of_unlike_sites_e": {"Ni1": -0.49, "Ni2": -0.1, "Ni3": -0.47, "Ni4": -0.48, "Ni5": -0.31}, "mean_basin_volumes_Å3": {"Ti": 8.8, "Ni": 12.0, "Zn": 10.5}}, "ground_state": {"method": "r²SCAN", "program": "our DFT code", "energy_above_hull_meV_per_atom": 0, "magnetic_order": "ferromagnetic", "kind_of_order_is_decided_in_this_method": false}, "notes_on_the_results": {"notes": ["The remaining notes are on the crystal's structure and ground state.", "The magnetic order is undecided, since the lowest states are too close to rank with confidence."]}, "run_times": {"this_property": ["Our DFT code, r²SCAN single point with Bader charges (16 atoms, 1,352 k-points, spin-polarised): 2.0 min on 16 vCPUs (Intel Xeon)."]}}